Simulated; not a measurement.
{"material": "amorphous Si₀.₉Mg₀.₁O₁.₁₆N₀.₅ on GaN", "family": "amorphous insulators on GaN and silicon carbide", "design": {"channel": "GaN", "host": "Si", "guest": "Mg", "share": 0.1, "nitrogen": 0.3}, "what": "one cell of amorphous Si₀.₉Mg₀.₁O₁.₁₆N₀.₅", "formula": "Mg5N24O55Si43", "method": "Quenched from the melt with the learned potential PET-MAD, which also gave the vibrations, and relaxed with its cell in r²SCAN (our DFT code). The gap with vibrations is from one snapshot, so its difference from the gap at rest is noisy. A gap is at Γ. It passes over one filled level for every 20 anions, and up to as many empty ones that are spread over fewer than ten atoms. The optical permittivity is from r²SCAN in VASP.", "check_against_measurements": {"summary": "Barriers for holes were compared with 18 photoemission values from three groups, mostly of simple oxides on GaN. A change of insulator within one group's values was 0.63 eV off, against 1.03 eV for predicting no change, but among the metal oxides alone it was hardly better than predicting no change. Barriers for electrons failed the same check (1.6 eV off, no better than no change), and oxynitrides, the interface's own dipole and the other properties are unchecked.", "properties": {"barrier for holes": {"bar": "missed, with an error in a change of 0.63 eV, where 0.5 was allowed and predicting no change gives 1.03", "least_change_taken_as_resolved": "0.65 eV"}}, "failed": {"barrier for electrons": "an error in a change of 1.63 eV, against a bar of 0.50 and 1.60 for predicting no change"}}, "known_limit": "Against 12 measured cases on GaN and SiC, ten of this method's conduction edges were within about 0.8 eV, as often high as low. MgO's was about 3 eV too low, and that of an oxide of Al and Ti 1.5 eV too high. So a change in the barrier for electrons between insulators was no better than predicting none.", "caveats": ["By our own rule, a cell is partly crystallised if its cations' strongest Bragg peak is over half a perfect crystal's. Glassy ones have 0.15 to 0.4 of it, and some lie between.", "The hybrid's gaps of these glasses can miss those of real films by about 2 eV either way. Silica's is 9.9 eV against a measured 8.9 (Afanas'ev and Stesmans, 2000), and MgO's barriers on GaN are 2.3 eV for holes and 0.1 for electrons, against a measured 1.2 and 2.8 (Supardan and colleagues, 2019)."], "quench_ps": 13.8, "partly_crystallised": false, "density_g_cm3": 2.474, "optical_permittivity_zz": 2.688, "gap_ev": {"r2scan": 4.079, "hse06": 5.0, "dielectric_dependent_pbe0": 6.852, "dielectric_dependent_pbe0_with_vibrations": 6.717}, "cations": {"Mg": {"anions_around": 4.2, "median_bond_angstrom": 2.09}, "Si": {"anions_around": 3.977, "median_bond_angstrom": 1.662}}, "largest_force_left_ev_angstrom": 0.046, "structure_from_learned_potential": {"lattice_angstrom": [[11.979, 0.0, 0.0], [0.0, 11.979, 0.0], [0.0, 0.0, 11.979]], "sites_fractional": [["O", 0.8502, 0.89, 0.093], ["Si", 0.231, 0.7479, 0.5984], ["O", 0.1413, 0.6675, 0.5314], ["Si", 0.6819, 0.4575, 0.8628], ["O", 0.2319, 0.3661, 0.9891], ["O", 0.7417, 0.0138, 0.8563], ["O", 0.2696, 0.5417, 0.8611], ["O", 0.6215, 0.4314, 0.4248], ["Si", 0.6704, 0.3023, 0.4154], ["Si", 0.642, 0.8289, 0.6243], ["O", 0.7581, 0.8744, 0.6808], ["O", 0.6371, 0.1496, 0.98], ["N", 0.735, 0.6803, 0.104], ["N", 0.4507, 0.5262, 0.3044], ["Si", 0.4653, 0.9639, 0.7678], ["O", 0.2908, 0.7272, 0.9556], ["Si", 0.2718, 0.8699, 0.4529], ["N", 0.9485, 0.3573, 0.6377], ["Si", 0.9169, 0.9568, 0.9981], ["Si", 0.6635, 0.7723, 0.3685], ["Si", 0.5981, 0.5162, 0.3095], ["Si", 0.1808, 0.9184, 0.0686], ["Si", 0.5698, 0.6612, 0.7817], ["Si", 0.741, 0.8121, 0.1294], ["Si", 0.8266, 0.1931, 0.2436], ["Si", 0.8986, 0.2239, 0.0184], ["O", 0.4996, 0.9154, 0.8894], ["Si", 0.3086, 0.672, 0.8298], ["Si", 0.3465, 0.4941, 0.4027], ["Si", 0.0367, 0.4228, 0.7411], ["O", 0.8784, 0.0581, 0.6824], ["N", 0.2417, 0.5167, 0.3021], ["O", 0.3554, 0.3493, 0.4103], ["N", 0.2403, 0.7229, 0.7271], ["Si", 0.3003, 0.2903, 0.2963], ["O", 0.2, 0.8061, 0.3548], ["O", 0.7846, 0.2708, 0.3488], ["O", 0.7639, 0.0808, 0.2238], ["O", 0.57, 0.2273, 0.3573], ["Si", 0.2081, 0.9619, 0.6856], ["O", 0.5449, 0.9209, 0.6687], ["O", 0.0745, 0.7274, 0.8654], ["N", 0.0851, 0.4539, 0.4547], ["N", 0.2335, 0.9623, 0.1955], ["Si", 0.4457, 0.2385, 0.7788], ["Si", 0.5006, 0.167, 0.2505], ["Si", 0.0499, 0.3405, 0.532], ["Si", 0.1701, 0.5371, 0.5451], ["O", 0.8041, 0.5202, 0.5598], ["Si", 0.8264, 0.9622, 0.7586], ["N", 0.5073, 0.301, 0.6694], ["O", 0.2692, 0.9409, 0.9771], ["N", 0.335, 0.5556, 0.0783], ["O", 0.8313, 0.2223, 0.8986], ["N", 0.7283, 0.391, 0.7418], ["O", 0.1647, 0.2856, 0.5896], ["O", 0.4723, 0.2781, 0.9075], ["O", 0.3439, 0.7514, 0.1881], ["O", 0.3151, 0.2706, 0.7437], ["Si", 0.1862, 0.2342, 0.7147], ["O", 0.6447, 0.8844, 0.0533], ["Si", 0.3498, 0.496, 0.2046], ["Si", 0.2363, 0.5009, 0.9855], ["Si", 0.2727, 0.0498, 0.2996], ["O", 0.7086, 0.8409, 0.263], ["N", 0.0138, 0.3112, 0.0216], ["O", 0.9839, 0.5186, 0.8205], ["O", 0.0298, 0.4569, 0.2174], ["Mg", 0.2864, 0.0603, 0.8835], ["O", 0.7677, 0.5516, 0.9044], ["O", 0.9229, 0.6686, 0.9815], ["N", 0.0942, 0.5331, 0.0113], ["N", 0.8156, 0.2744, 0.1242], ["O", 0.0559, 0.922, 0.9959], ["O", 0.126, 0.4885, 0.6645], ["Si", 0.7389, 0.3967, 0.1111], ["O", 0.3411, 0.7688, 0.5114], ["N", 0.3562, 0.1637, 0.28], ["N", 0.7279, 0.2864, 0.5565], ["Si", 0.6459, 0.2903, 0.6778], ["Si", 0.566, 0.2691, 0.0071], ["O", 0.49, 0.7364, 0.0364], ["O", 0.3341, 0.9742, 0.3961], ["Mg", 0.8753, 0.1798, 0.5839], ["O", 0.3323, 0.9463, 0.7437], ["O", 0.6347, 0.7454, 0.8715], ["N", 0.6139, 0.6946, 0.6524], ["O", 0.4406, 0.686, 0.8066], ["O", 0.6641, 0.1804, 0.757], ["Si", 0.1341, 0.283, 0.9426], ["Mg", 0.6503, 0.0386, 0.1224], ["O", 0.9225, 0.0885, 0.0286], ["Si", 0.123, 0.4391, 0.3159], ["O", 0.344, 0.3609, 0.1888], ["Mg", 0.3672, 0.3601, 0.5872], ["Si", 0.0238, 0.6122, 0.9143], ["Si", 0.81, 0.6084, 0.0195], ["N", 0.912, 0.9047, 0.8615], ["N", 0.101, 0.3094, 0.8027], ["N", 0.157, 0.2979, 0.3045], ["Si", 0.3647, 0.6969, 0.0641], ["Si", 0.0454, 0.8575, 0.8631], ["O", 0.5275, 0.2453, 0.1343], ["N", 0.6591, 0.3775, 0.9844], ["Si", 0.8092, 0.4066, 0.6224], ["N", 0.6656, 0.453, 0.2084], ["N", 0.3105, 0.514, 0.5359], ["O", 0.8639, 0.4826, 0.0767], ["O", 0.1523, 0.0893, 0.3576], ["O", 0.0025, 0.2295, 0.4631], ["Mg", 0.6631, 0.5852, 0.5322], ["Si", 0.5647, 0.8182, 0.9608], ["O", 0.1915, 0.0997, 0.6981], ["O", 0.1807, 0.1602, 0.94], ["O", 0.9624, 0.1716, 0.2628], ["Si", 0.2328, 0.8187, 0.2271], ["O", 0.1472, 0.7945, 0.1243], ["O", 0.4477, 0.1005, 0.7946], ["Si", 0.7227, 0.1452, 0.8717], ["Si", 0.0043, 0.4432, 0.0847], ["Si", 0.0682, 0.193, 0.3415], ["O", 0.1206, 0.9273, 0.7813], ["N", 0.1885, 0.8934, 0.567], ["O", 0.6586, 0.8418, 0.4838], ["O", 0.5291, 0.0431, 0.2207], ["O", 0.5766, 0.5294, 0.8174], ["N", 0.6379, 0.6409, 0.3725]]}, "structure_after_r2scan": {"lattice_angstrom": [[11.961, -0.24, -0.089], [-0.24, 12.113, -0.233], [-0.089, -0.233, 11.801]], "sites_fractional": [["O", 0.853, 0.8976, 0.101], ["Si", 0.2358, 0.7522, 0.5997], ["O", 0.1494, 0.6607, 0.5347], ["Si", 0.6852, 0.4589, 0.8625], ["O", 0.2335, 0.3726, 0.9883], ["O", 0.7374, 0.0146, 0.8565], ["O", 0.2599, 0.5462, 0.8598], ["O", 0.6273, 0.4325, 0.427], ["Si", 0.6733, 0.305, 0.4127], ["Si", 0.6292, 0.8244, 0.6242], ["O", 0.7476, 0.8725, 0.6801], ["O", 0.6341, 0.154, 0.9734], ["N", 0.7404, 0.6859, 0.1086], ["N", 0.4582, 0.5255, 0.309], ["Si", 0.4571, 0.9611, 0.7705], ["O", 0.2962, 0.7279, 0.9614], ["Si", 0.2657, 0.8726, 0.4521], ["N", 0.9507, 0.3533, 0.6379], ["Si", 0.9147, 0.9596, 0.0003], ["Si", 0.663, 0.7717, 0.3689], ["Si", 0.6057, 0.515, 0.3117], ["Si", 0.1787, 0.9138, 0.0645], ["Si", 0.5689, 0.6548, 0.7793], ["Si", 0.7422, 0.8179, 0.1321], ["Si", 0.8248, 0.1989, 0.2396], ["Si", 0.9, 0.225, 0.0158], ["O", 0.4918, 0.9086, 0.8911], ["Si", 0.3091, 0.6732, 0.8316], ["Si", 0.3541, 0.4931, 0.4084], ["Si", 0.0409, 0.4206, 0.7443], ["O", 0.8757, 0.0547, 0.6842], ["N", 0.2489, 0.513, 0.3063], ["O", 0.36, 0.3497, 0.4107], ["N", 0.2513, 0.7367, 0.7315], ["Si", 0.3015, 0.2904, 0.2926], ["O", 0.1921, 0.8063, 0.3506], ["O", 0.788, 0.2795, 0.3459], ["O", 0.755, 0.0882, 0.2196], ["O", 0.5711, 0.2273, 0.3535], ["Si", 0.1956, 0.9652, 0.6861], ["O", 0.5319, 0.9119, 0.6701], ["O", 0.0697, 0.7273, 0.8604], ["N", 0.0902, 0.4493, 0.4576], ["N", 0.2325, 0.9586, 0.1935], ["Si", 0.4464, 0.2309, 0.777], ["Si", 0.4973, 0.1676, 0.2441], ["Si", 0.0526, 0.3375, 0.5321], ["Si", 0.1779, 0.534, 0.5514], ["O", 0.8127, 0.5184, 0.5693], ["Si", 0.8211, 0.9604, 0.7593], ["N", 0.5071, 0.2933, 0.6683], ["O", 0.2612, 0.9407, 0.9686], ["N", 0.3402, 0.5574, 0.0814], ["O", 0.8326, 0.2217, 0.8938], ["N", 0.7318, 0.3875, 0.7438], ["O", 0.1688, 0.2872, 0.5889], ["O", 0.4683, 0.2781, 0.908], ["O", 0.3441, 0.756, 0.1934], ["O", 0.3146, 0.2518, 0.7436], ["Si", 0.1818, 0.2287, 0.712], ["O", 0.6494, 0.8862, 0.0514], ["Si", 0.3546, 0.4951, 0.2065], ["Si", 0.2362, 0.5055, 0.9865], ["Si", 0.2688, 0.0512, 0.2992], ["O", 0.7037, 0.8451, 0.2664], ["N", 0.0157, 0.3144, 0.0207], ["O", 0.9855, 0.5139, 0.8254], ["O", 0.0324, 0.4564, 0.2211], ["Mg", 0.2954, 0.0706, 0.9001], ["O", 0.7716, 0.5558, 0.9073], ["O", 0.9326, 0.67, 0.9938], ["N", 0.0975, 0.5374, 0.0166], ["N", 0.8171, 0.2773, 0.1208], ["O", 0.0512, 0.9213, 0.9977], ["O", 0.1301, 0.489, 0.6706], ["Si", 0.7448, 0.3979, 0.1102], ["O", 0.3408, 0.7783, 0.5078], ["N", 0.3535, 0.1646, 0.2761], ["N", 0.7282, 0.2856, 0.5532], ["Si", 0.6464, 0.2863, 0.675], ["Si", 0.5669, 0.2714, 0.0047], ["O", 0.4957, 0.7383, 0.0434], ["O", 0.3252, 0.9809, 0.4003], ["Mg", 0.8728, 0.1769, 0.5894], ["O", 0.3212, 0.9644, 0.747], ["O", 0.6336, 0.7454, 0.8702], ["N", 0.606, 0.6897, 0.6481], ["O", 0.4413, 0.6699, 0.8125], ["O", 0.668, 0.1753, 0.7461], ["Si", 0.1351, 0.2848, 0.9425], ["Mg", 0.6431, 0.0415, 0.1128], ["O", 0.9231, 0.0919, 0.0253], ["Si", 0.1273, 0.4361, 0.3177], ["O", 0.3456, 0.3606, 0.1858], ["Mg", 0.3669, 0.3558, 0.5879], ["Si", 0.0276, 0.6135, 0.9192], ["Si", 0.8159, 0.6125, 0.0266], ["N", 0.9035, 0.9013, 0.8624], ["N", 0.1031, 0.3083, 0.8014], ["N", 0.158, 0.2969, 0.3004], ["Si", 0.3699, 0.6975, 0.07], ["Si", 0.0361, 0.8546, 0.8614], ["O", 0.5266, 0.2466, 0.1315], ["N", 0.6618, 0.3792, 0.9824], ["Si", 0.813, 0.404, 0.6245], ["N", 0.6725, 0.4523, 0.2096], ["N", 0.3177, 0.512, 0.5439], ["O", 0.8672, 0.4856, 0.079], ["O", 0.1472, 0.0904, 0.3503], ["O", 0.0034, 0.2258, 0.4602], ["Mg", 0.6761, 0.5841, 0.5342], ["Si", 0.5636, 0.8174, 0.9594], ["O", 0.1681, 0.0976, 0.6842], ["O", 0.1804, 0.1641, 0.9402], ["O", 0.9592, 0.1736, 0.2554], ["Si", 0.2301, 0.8182, 0.2234], ["O", 0.1473, 0.7891, 0.1148], ["O", 0.46, 0.0977, 0.8013], ["Si", 0.7208, 0.1449, 0.8657], ["Si", 0.0068, 0.4463, 0.0858], ["Si", 0.0671, 0.1926, 0.3361], ["O", 0.1067, 0.9241, 0.7768], ["N", 0.1838, 0.8879, 0.5674], ["O", 0.6449, 0.8426, 0.4845], ["O", 0.5183, 0.0451, 0.206], ["O", 0.5823, 0.5258, 0.8118], ["N", 0.6525, 0.6397, 0.3737]]}, "run_times": ["r²SCAN and HSE06 on the channel's crystal in our DFT code (4 atoms): 11 s on 16 vCPUs (Intel Xeon).", "melt, quench and vibrations of the glass with PET-MAD, 6 runs (127 atoms): 2,541 to 2,855 s each on 4 vCPUs (AMD EPYC).", "r²SCAN relaxation of the glass in our DFT code, 6 runs (127 atoms): 111 to 355 s each on 16 vCPUs (AMD EPYC, Intel Xeon).", "levels of the glass in our DFT code, once with HSE06 and twice with dielectric-dependent PBE0, 6 runs (127 atoms): 191 to 591 s each on 16 vCPUs (AMD EPYC, Intel Xeon).", "melt and quench of the insulator on the channel with PET-MAD, 10 runs (306 atoms): 880 to 1,679 s each on 16 vCPUs (AMD EPYC, Intel Xeon).", "r²SCAN relaxation of the stack in our DFT code, 10 runs (396 atoms): 346 to 1,397 s each on 16 vCPUs (AMD EPYC, Intel Xeon)."]}